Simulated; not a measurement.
{"material": "amorphous BeHfO₃ on InGaAs₂", "family": "amorphous insulators on silicon, germanium and other cubic channels", "design": {"channel": "InGaAs2", "host": "Hf", "guest": "Be", "share": 0.5, "nitrogen": 0}, "what": "one cell of amorphous BeHfO₃", "formula": "Be23Hf23O69", "method": "Quenched from the melt with the learned potential PET-MAD, which also gave the vibrations, and relaxed with its cell in r²SCAN (our DFT code). The gap with vibrations is from one snapshot, so its difference from the gap at rest is noisy. A gap is at Γ. It passes over one filled level for every 20 anions, and up to as many empty ones that are spread over fewer than ten atoms. The optical permittivity is from r²SCAN in VASP.", "check_against_measurements": {"summary": "This method failed its check, against internal photoemission from one group on 12 channels and photoemission from seven groups on silicon. Between channels, a change in the insulator's conduction edge over the channel's valence edge was 0.68 eV off (root mean square), where 0.5 was allowed and predicting no change gives 0.70. A change of insulator was 0.69 eV off for electrons, against 0.64, and 0.87 for holes, against 0.92. Without silica, both were about twice as far off as predicting no change. Against internal photoemission, the conduction edges of insulators other than silica lay 0.5 eV too low on silicon, on average, and 0.5 eV too high on germanium. Barriers for holes were 0.7 eV too high on average, and Al₂O₃'s and HfO₂'s on silicon 0.9 to 2.3 eV too high. Nine of the alloy channels weren't compared, SiGe among them. The channel's gap, which the barrier for electrons subtracts, is unchecked, as are the density, the permittivity and the bonds.", "properties": {}}, "caveats": ["By our own rule, a cell is partly crystallised if its cations' strongest Bragg peak is over half a perfect crystal's. Glassy ones have 0.15 to 0.4 of it, and some lie between.", "The hybrid's gaps of these glasses can miss those of real films by about 2 eV either way. Silica's is 9.9 eV against a measured 8.9 (Afanas'ev and Stesmans, 2000)."], "quench_ps": 15.0, "partly_crystallised": false, "density_g_cm3": 7.078, "optical_permittivity_zz": 3.666, "gap_ev": {"r2scan": 4.646, "hse06": 5.785, "dielectric_dependent_pbe0": 6.771, "dielectric_dependent_pbe0_with_vibrations": 6.531}, "cations": {"Be": {"anions_around": 3.652, "median_bond_angstrom": 1.608}, "Hf": {"anions_around": 6.348, "median_bond_angstrom": 2.104}}, "largest_force_left_ev_angstrom": 0.026, "structure_from_learned_potential": {"lattice_angstrom": [[10.852, 0.0, 0.0], [0.0, 10.852, 0.0], [0.0, 0.0, 10.852]], "sites_fractional": [["O", 0.3966, 0.7024, 0.2252], ["O", 0.6047, 0.4857, 0.4699], ["O", 0.5372, 0.875, 0.3482], ["O", 0.048, 0.7032, 0.6083], ["Be", 0.7394, 0.8813, 0.8223], ["Be", 0.8512, 0.8881, 0.6001], ["Be", 0.838, 0.5784, 0.9519], ["Be", 0.8017, 0.4468, 0.1546], ["O", 0.0484, 0.3703, 0.4239], ["Hf", 0.0062, 0.1465, 0.0509], ["O", 0.5776, 0.7915, 0.5855], ["Hf", 0.7077, 0.0135, 0.0732], ["Hf", 0.2301, 0.2983, 0.486], ["O", 0.939, 0.7534, 0.2447], ["Be", 0.3088, 0.8325, 0.7103], ["Hf", 0.5745, 0.7575, 0.1975], ["Be", 0.3758, 0.3539, 0.2307], ["O", 0.9979, 0.2199, 0.6731], ["O", 0.0414, 0.764, 0.9768], ["Be", 0.0803, 0.7594, 0.2995], ["O", 0.8471, 0.8178, 0.7244], ["Be", 0.5283, 0.0554, 0.863], ["O", 0.6503, 0.6279, 0.2998], ["Be", 0.7698, 0.6873, 0.7513], ["O", 0.5545, 0.0374, 0.5165], ["O", 0.1111, 0.1456, 0.4684], ["Be", 0.8269, 0.4969, 0.7027], ["Hf", 0.291, 0.5417, 0.743], ["O", 0.1702, 0.5264, 0.1055], ["O", 0.3733, 0.5849, 0.4442], ["O", 0.177, 0.8621, 0.7884], ["O", 0.5513, 0.2103, 0.7029], ["O", 0.3134, 0.966, 0.267], ["Be", 0.3177, 0.6969, 0.5066], ["O", 0.9798, 0.2937, 0.9213], ["O", 0.8016, 0.1521, 0.7963], ["O", 0.4291, 0.8298, 0.8015], ["O", 0.6233, 0.9729, 0.7714], ["O", 0.5639, 0.8454, 0.0243], ["Hf", 0.0869, 0.4307, 0.2371], ["Hf", 0.7018, 0.1054, 0.6447], ["Hf", 0.5842, 0.254, 0.1246], ["O", 0.8691, 0.1143, 0.388], ["Hf", 0.7897, 0.3057, 0.9054], ["O", 0.5651, 0.1022, 0.992], ["O", 0.269, 0.7983, 0.4225], ["O", 0.6088, 0.3438, 0.9624], ["O", 0.186, 0.4511, 0.6103], ["Hf", 0.2064, 0.6759, 0.0181], ["O", 0.7314, 0.4025, 0.7606], ["Hf", 0.2206, 0.0041, 0.9021], ["Be", 0.6466, 0.7213, 0.9667], ["Hf", 0.4869, 0.4866, 0.9513], ["O", 0.4416, 0.2226, 0.2406], ["O", 0.0448, 0.2647, 0.1731], ["O", 0.4208, 0.3509, 0.5311], ["O", 0.7915, 0.8498, 0.4746], ["O", 0.8665, 0.6107, 0.4377], ["Hf", 0.9019, 0.8187, 0.0762], ["Be", 0.9359, 0.1032, 0.7424], ["O", 0.8752, 0.0253, 0.624], ["Hf", 0.0292, 0.742, 0.7798], ["O", 0.0829, 0.6089, 0.3458], ["Be", 0.2893, 0.3137, 0.9783], ["O", 0.629, 0.0943, 0.2286], ["O", 0.4795, 0.4819, 0.7587], ["O", 0.2537, 0.363, 0.3093], ["O", 0.3544, 0.6169, 0.9237], ["Hf", 0.3982, 0.1131, 0.6416], ["O", 0.7854, 0.6929, 0.0197], ["O", 0.181, 0.7869, 0.1917], ["O", 0.3934, 0.3635, 0.0681], ["Hf", 0.5943, 0.3853, 0.633], ["Be", 0.5624, 0.8929, 0.4905], ["O", 0.3079, 0.699, 0.6472], ["O", 0.2629, 0.3891, 0.8599], ["Be", 0.6121, 0.4809, 0.3055], ["O", 0.734, 0.8695, 0.1992], ["O", 0.3101, 0.8674, 0.0128], ["O", 0.6819, 0.3883, 0.214], ["O", 0.7301, 0.5965, 0.6459], ["Be", 0.4543, 0.4643, 0.4451], ["Be", 0.5563, 0.8191, 0.7341], ["Hf", 0.4738, 0.0605, 0.3299], ["Be", 0.9254, 0.6177, 0.3053], ["Be", 0.3957, 0.5868, 0.3065], ["Be", 0.2301, 0.9195, 0.1403], ["O", 0.9177, 0.436, 0.6107], ["O", 0.5733, 0.6152, 0.0423], ["O", 0.3042, 0.9524, 0.6086], ["Hf", 0.6994, 0.668, 0.4836], ["Be", 0.4356, 0.8354, 0.9435], ["O", 0.6587, 0.749, 0.8244], ["O", 0.8064, 0.9239, 0.9431], ["Hf", 0.1224, 0.2701, 0.8025], ["O", 0.878, 0.6018, 0.8156], ["O", 0.0524, 0.9002, 0.3784], ["O", 0.2067, 0.1976, 0.9608], ["O", 0.251, 0.2139, 0.6688], ["O", 0.8219, 0.4569, 0.0142], ["Be", 0.3014, 0.7976, 0.2837], ["Hf", 0.8777, 0.9464, 0.3338], ["O", 0.0496, 0.0769, 0.8448], ["O", 0.1416, 0.6077, 0.8385], ["O", 0.9087, 0.0024, 0.1468], ["Hf", 0.9318, 0.2447, 0.5054], ["O", 0.3868, 0.0661, 0.827], ["O", 0.1376, 0.0068, 0.0721], ["Hf", 0.0295, 0.5463, 0.5212], ["Hf", 0.2091, 0.9816, 0.4452], ["O", 0.7899, 0.1866, 0.0564], ["O", 0.7385, 0.2609, 0.5531], ["O", 0.3424, 0.13, 0.4513], ["O", 0.9103, 0.4966, 0.2281], ["O", 0.4647, 0.4619, 0.2849]]}, "structure_after_r2scan": {"lattice_angstrom": [[10.783, -0.103, -0.115], [-0.103, 10.8, -0.189], [-0.115, -0.189, 10.918]], "sites_fractional": [["O", 0.3923, 0.7005, 0.2191], ["O", 0.6096, 0.4813, 0.4622], ["O", 0.5374, 0.8748, 0.3442], ["O", 0.047, 0.7037, 0.6125], ["Be", 0.7392, 0.88, 0.8228], ["Be", 0.8499, 0.8854, 0.6019], ["Be", 0.8365, 0.5792, 0.9506], ["Be", 0.7995, 0.4471, 0.1529], ["O", 0.0481, 0.3709, 0.4225], ["Hf", 0.0013, 0.1454, 0.0474], ["O", 0.5743, 0.7882, 0.5817], ["Hf", 0.7088, 0.0123, 0.077], ["Hf", 0.2327, 0.3015, 0.4869], ["O", 0.936, 0.7504, 0.2441], ["Be", 0.304, 0.8371, 0.7083], ["Hf", 0.5749, 0.7534, 0.193], ["Be", 0.3747, 0.3506, 0.2348], ["O", 0.9994, 0.2221, 0.6758], ["O", 0.0416, 0.759, 0.9789], ["Be", 0.0787, 0.7617, 0.3005], ["O", 0.844, 0.815, 0.7239], ["Be", 0.5238, 0.0338, 0.8663], ["O", 0.6499, 0.6273, 0.2981], ["Be", 0.7657, 0.6841, 0.7502], ["O", 0.5543, 0.033, 0.5186], ["O", 0.1113, 0.1482, 0.4704], ["Be", 0.8294, 0.4948, 0.7051], ["Hf", 0.2953, 0.5487, 0.7388], ["O", 0.1758, 0.5238, 0.1074], ["O", 0.3822, 0.5926, 0.4408], ["O", 0.1743, 0.8635, 0.7889], ["O", 0.554, 0.2174, 0.6971], ["O", 0.3139, 0.9665, 0.2659], ["Be", 0.323, 0.7027, 0.5036], ["O", 0.9809, 0.297, 0.9222], ["O", 0.8041, 0.1518, 0.7959], ["O", 0.4265, 0.8349, 0.7985], ["O", 0.6235, 0.9695, 0.77], ["O", 0.5593, 0.8328, 0.0224], ["Hf", 0.089, 0.4322, 0.2379], ["Hf", 0.7006, 0.1061, 0.6439], ["Hf", 0.5733, 0.251, 0.1214], ["O", 0.8636, 0.1126, 0.3918], ["Hf", 0.7871, 0.3047, 0.9074], ["O", 0.5651, 0.0937, 0.992], ["O", 0.2752, 0.8027, 0.42], ["O", 0.6033, 0.3391, 0.9598], ["O", 0.1882, 0.456, 0.6097], ["Hf", 0.2081, 0.6757, 0.0233], ["O", 0.7353, 0.4009, 0.7633], ["Hf", 0.223, 0.0051, 0.906], ["Be", 0.6441, 0.7176, 0.9639], ["Hf", 0.4814, 0.4798, 0.9478], ["O", 0.4379, 0.22, 0.2445], ["O", 0.0474, 0.2648, 0.1704], ["O", 0.4213, 0.3619, 0.5295], ["O", 0.7896, 0.8465, 0.4748], ["O", 0.8664, 0.6095, 0.4373], ["Hf", 0.9056, 0.82, 0.0782], ["Be", 0.9364, 0.1046, 0.7417], ["O", 0.8747, 0.0234, 0.6245], ["Hf", 0.0278, 0.7402, 0.7834], ["O", 0.0837, 0.6132, 0.3478], ["Be", 0.2913, 0.3183, 0.984], ["O", 0.6255, 0.0961, 0.2265], ["O", 0.482, 0.4886, 0.7584], ["O", 0.2538, 0.3638, 0.3122], ["O", 0.3683, 0.6431, 0.9308], ["Hf", 0.3959, 0.1177, 0.6488], ["O", 0.7849, 0.6954, 0.0155], ["O", 0.1765, 0.7895, 0.1925], ["O", 0.3977, 0.3589, 0.0746], ["Hf", 0.5995, 0.3918, 0.6293], ["Be", 0.5603, 0.8888, 0.4872], ["O", 0.3049, 0.7017, 0.6426], ["O", 0.2773, 0.4008, 0.8707], ["Be", 0.6125, 0.4792, 0.3017], ["O", 0.7338, 0.8694, 0.1997], ["O", 0.3052, 0.8662, 0.0131], ["O", 0.6804, 0.3863, 0.2092], ["O", 0.7252, 0.5876, 0.6436], ["Be", 0.4571, 0.4684, 0.4408], ["Be", 0.5535, 0.8197, 0.7311], ["Hf", 0.476, 0.0613, 0.333], ["Be", 0.9257, 0.6174, 0.3064], ["Be", 0.3964, 0.5885, 0.3028], ["Be", 0.2274, 0.9215, 0.1395], ["O", 0.9189, 0.4376, 0.6105], ["O", 0.5786, 0.6044, 0.0412], ["O", 0.2958, 0.956, 0.6115], ["Hf", 0.6982, 0.6644, 0.4826], ["Be", 0.4221, 0.8002, 0.9374], ["O", 0.6552, 0.7457, 0.8216], ["O", 0.8081, 0.9238, 0.9453], ["Hf", 0.1247, 0.273, 0.8074], ["O", 0.8764, 0.6009, 0.8153], ["O", 0.0513, 0.8986, 0.3817], ["O", 0.2113, 0.2015, 0.9607], ["O", 0.2554, 0.2258, 0.6723], ["O", 0.8215, 0.4601, 0.0146], ["Be", 0.3031, 0.8013, 0.2814], ["Hf", 0.8745, 0.9432, 0.3374], ["O", 0.0514, 0.0793, 0.8433], ["O", 0.1486, 0.6092, 0.8384], ["O", 0.9096, 0.003, 0.1532], ["Hf", 0.9328, 0.2468, 0.5078], ["O", 0.3866, 0.0695, 0.8281], ["O", 0.1354, 0.0091, 0.0713], ["Hf", 0.0282, 0.5476, 0.5192], ["Hf", 0.2099, 0.984, 0.4459], ["O", 0.7956, 0.1834, 0.0534], ["O", 0.7393, 0.2597, 0.5537], ["O", 0.3453, 0.1324, 0.4563], ["O", 0.911, 0.4938, 0.2289], ["O", 0.464, 0.4624, 0.2837]]}, "run_times": ["r²SCAN and HSE06 on the channel's crystal in our DFT code (8 atoms): 279 s on 16 vCPUs (AMD EPYC).", "melt, quench and vibrations of the glass with PET-MAD, 6 runs (115 atoms): 3,082 to 3,896 s each on 4 vCPUs (AMD EPYC).", "r²SCAN relaxation of the glass in our DFT code, 6 runs (115 atoms): 161 to 520 s each on 16 vCPUs (AMD EPYC, Intel Xeon).", "levels of the glass in our DFT code, once with HSE06 and twice with dielectric-dependent PBE0, 6 runs (115 atoms): 367 to 739 s each on 16 vCPUs (AMD EPYC, Intel Xeon).", "melt and quench of the insulator on the channel with PET-MAD, 10 runs (260 atoms): 1,056 to 2,362 s each on 16 vCPUs (AMD EPYC).", "r²SCAN relaxation of the stack in our DFT code, 10 runs (260 atoms): 331 to 962 s each on 16 vCPUs (AMD EPYC, Intel Xeon)."]}